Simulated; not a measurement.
{"property": "adsorption energy beyond DFT", "adsorbate": "Cl", "adsorbate_name": "chlorine atom", "adsorbate_formula": "Cl", "surface": "W(110), with half a layer of O in threefold hollows (2×1)", "series": ["Adsorption of single atoms on W(110), with half a layer of O in threefold hollows (2×1), changing the element", "Adsorption of Cl on metals with adsorbed O, changing the metal, with its usual cover of O"], "definition": "The energy of the slab with one adsorbate, less those of the relaxed clean slab and the free adsorbate, so that a negative one means binding. It has no zero-point, thermal or spin–orbit term.", "slab": "The slab was cut from the bulk crystal, with 4 atomic layers. The lowest 2 are held at the bulk's places. Its cell has 64 W and 8 O, and one adsorbate on one side, which is 0.88 per nm².", "structures": "A value beyond DFT is from single points on r²SCAN+rVV10's lattice and structures, and not at its own minimum. The structure with the adsorbate is the lowest found in which it stays whole, from poses that learned potentials proposed. It is bonded to 3 W of the surface, in a hollow with no atom of the next layer beneath it.", "methods": {"RPA": "Exact exchange and the RPA's correlation on PBEsol's orbitals, with PAW, cutoffs of 570 eV for the orbitals and 200 eV for the response, and the DFT code's own corrections for that cutoff and for the mesh. It takes the whole slab, without spin, in a cell 22 Å high, with a shifted 2×2 mesh, and the free adsorbate in a box, spin-polarised, with 1 unpaired electron. The slab has Fermi–Dirac smearing of 0.1 eV.", "the functionals": "Plane-wave PAW DFT, with a dipole correction and Gaussian smearing of 0.2 eV, extrapolated to none. r²SCAN+rVV10 relaxed the slabs at a cutoff of 570 eV with a Γ-centred 3×3 mesh. rev-vdW-DF2, vdW-DF2 and RPBE each relaxed the lowest structure and its references again, with no search of its own (so a looser form may be lower in it) and with the slab scaled to its own lattice, at 510 eV (570 for vdW-DF2). The free adsorbate is in a box, at Γ with 0.01 eV of smearing. The DFT code's cutoffs are the middle of a smooth edge, and its single points have its search for lower electronic states. The slab's runs have no spin, and that with the adsorbate was tested for a magnetic state."}, "known_errors": {"beyond DFT": "This sort of face and adsorbate is unchecked against measurements. Against 14 measured energies of H, O, I, CH₃, CO and NO on late transition metals, RPA erred by 0.12 eV (6%) on average, which met our marks; r²SCAN+rVV10 erred by 0.54 eV (27%) in the same cases. In tests of convergence alone, a finer mesh or a higher response cutoff moved the RPA by 0.01 eV (1%) on average.", "the functionals": "This sort of face wasn't checked against measurements. On others r²SCAN+rVV10 mostly bound small adsorbates too strongly, with mean errors of 23% for atoms, radicals and CO on bare metals, 31% for other molecules there and 41% on bare conducting compounds. Against the RPA on its own structures, on Cu, Ru, Mo and TiN, r²SCAN+rVV10 bound molecules more strongly by 0.42 eV on average (44%, in 38 cases), and atoms and radicals by 0.45 eV (12%, in 17). rev-vdW-DF2 did so by 21% and 13%. In 70 random cases, two searches that were at least as thorough as this one differed by over 0.05 eV in five (by up to 1.2 eV, or about 50%), and in a sixth only one of them found a minimum with the molecule whole. So a lower structure is missed in a few per cent or more. In 25 cases, 1.3 to 2 times the area moved the energy by 0.02 eV on average (1%), and 0.19 at most. On ten metallic faces two more held layers moved CO's and O's energies by 0.06 eV on average (2%), and by 0.13 at most."}, "adsorption_energy_eV": {"RPA": -3.4, "r²SCAN+rVV10": -3.96, "rev-vdW-DF2": -3.81, "vdW-DF2": -3.2, "RPBE": -3.21}, "agreement": "All the methods agree on the sign.", "structure": {"about": "In Å, from the slab's nearest atom, with z along the outward normal.", "cell_ang": [[10.951, 0.0, 0.0], [-3.65, 10.325, 0.0], [0.0, 0.0, 25.0]], "adsorbate": ["Cl -1.23 0.85 1.97"], "nearest_atoms_of_the_slab": ["W 0.00 0.00 0.00", "W -2.69 -0.04 0.01", "W -0.97 2.65 -0.02", "O 1.50 0.88 1.14", "O -4.12 0.91 1.13", "O 0.53 3.49 1.15", "O -3.16 -1.73 1.15", "W -3.61 2.55 -0.02", "W -1.75 -2.63 0.00", "W 1.90 2.52 -0.01"]}, "run_times": ["the RPA on PBEsol's orbitals, in the DFT code, 2 runs (72 to 73 atoms): 228 to 237 s each on one H100.", "the RPA on PBEsol's orbitals, for the free adsorbate, in the DFT code (1 atoms): 16 s on one H200."]}